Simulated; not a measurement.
{"formula": "C8H10N2O7S", "space_group": "P-1", "property": "relaxed structure and formation energy", "method": {"name": "r²SCAN+rVV10", "program": "dft", "known_error": "On molecular and organic crystals with hydrogen in our tests, none with a Hubbard U, it put 14 formation energies 0.1 eV per atom below their measured enthalpies, and made volumes 5% too small, on average. Its competing phases and elements may have used any of our builds. Put on one zero, their energies agreed within 0.13 meV per atom in nine of ten, but about one magnetic run in fifty ended in another state."}, "notes": ["The hull is built from a list of measured and predicted phases of these elements, in the same method. Most of those were relaxed by a learned potential and then loosely by DFT, which in a few left the potential's cell as it was.", "The formation energy leaves out zero-point energy, which matters with so much hydrogen, and in our tests those of compounds rich in N–H bonds lay 0.06 to 0.19 eV per atom below their measured enthalpies.", "The cohesive energy is relative to free atoms, and not to free molecules.", "An organic compound can lie far above the hull and still keep, since its bonds change only over high barriers.", "The groups are judged by their atoms' distances, and leave out bonds to metals.", "A label such as C1 counts that element's sites, in the structure's order.", "The formation energy is relative to graphite, H₂ molecules, O₂ molecules, N₂ molecules and orthorhombic S₈.", "Our list of phases has no other structure of this formula, so none was compared.", "In a crystal of molecules, the gap in r²SCAN+rVV10 was typically 35 to 45% narrower than by G₀W₀ in our tests."], "values": {"formation_energy_eV_per_atom": -0.619, "energy_above_hull_meV_per_atom": 144, "cohesive_energy_eV_per_atom": 4.82, "band_gap_eV": 3.36, "gap_is_direct": true, "least_direct_gap_eV": 3.36, "density_g_per_cm3": 1.72, "volume_Å3_per_atom": 9.58, "magnetic_order": "none", "covalent_groups_of_non_metals_per_formula_unit": {"CH5N2O": 1, "C7H5O6S": 1}, "dimensions_of_bonding": 0, "is_polar": false, "nearest_neighbours_Å": {"H–O": 0.99, "H–N": 1.01, "C–H": 1.08, "C–O": 1.23, "C–C": 1.38, "O–S": 1.46}, "neighbours": {"C1": "1 O at 1.31 Å and 2 N at 1.32 Å", "C2, C4 and C8": "1 H at 1.08 to 1.09 Å and 2 C at 1.38 to 1.40 Å (C–C–C 120°)", "C3": "1 O at 1.34 Å and 2 C at 1.40 and 1.41 Å", "C5": "3 C (1 at 1.40, 1 at 1.41 and 1 at 1.47 Å)", "C6": "2 C at 1.38 and 1.40 Å (121° apart) and 1 S at 1.76 Å", "C7": "2 O at 1.23 and 1.32 Å (123° apart) and 1 C at 1.47 Å", "H1": "1 N at 1.01 Å, facing 1 O at 2.01 Å (N–H···O 171°)", "H2": "1 N at 1.02 Å, facing 1 O at 1.75 Å (N–H···O 178°)", "H3, H5 and H9": "1 C at 1.08 to 1.09 Å", "H4, H7 and H10": "1 O at 0.99 to 1.00 Å, facing 1 O at 1.64 to 1.66 Å (O–H···O 149 to 171°)", "H6 and H8": "1 N at 1.02 Å, facing 1 O at 1.76 to 1.99 Å (N–H···O 174 to 178°)", "O1, O6 and O7": "1 S at 1.46 to 1.48 Å", "O2, O3 and O5": "1 H at 0.99 to 1.00 Å and 1 C at 1.31 to 1.34 Å", "O4": "1 C at 1.23 Å", "N1 and N2": "2 H at 1.01 to 1.02 Å (119 to 120° apart) and 1 C at 1.32 Å", "S": "3 O (1 at 1.46, 1 at 1.47 and 1 at 1.48 Å) and 1 C at 1.76 Å"}, "lowest_mixture_of_other_formulas": [{"formula": "NH4HCO3", "space_group": "Pccn", "share_of_atoms": 0.714, "formation_energy_eV_per_atom": -0.965, "structure_is_from": "the Materials Project"}, {"formula": "C", "share_of_atoms": 0.196}, {"formula": "CO2", "space_group": "Pa-3", "share_of_atoms": 0.054, "formation_energy_eV_per_atom": -1.384, "structure_is_from": "the Materials Project"}, {"formula": "S", "share_of_atoms": 0.036}], "energy_above_that_mixture_meV_per_atom": 144}, "structure": {"cell": {"a": 7.123, "b": 8.845, "c": 9.883, "alpha": 82.9, "beta": 71.35, "gamma": 65.45}, "sites": [["C", "2i", 0.0225, 0.2643, 0.0001], ["C", "2i", 0.2006, 0.6933, 0.5977], ["C", "2i", 0.2143, 0.5349, 0.578], ["C", "2i", 0.2303, 0.7942, 0.482], ["C", "2i", 0.2658, 0.4757, 0.4392], ["C", "2i", 0.2774, 0.7366, 0.3444], ["C", "2i", 0.288, 0.3064, 0.4206], ["C", "2i", 0.2974, 0.5787, 0.3225], ["H", "2i", 0.0322, 0.4097, 0.137], ["H", "2i", 0.0522, 0.1015, 0.8567], ["H", "2i", 0.1662, 0.7362, 0.7041], ["H", "2i", 0.1973, 0.3344, 0.6573], ["H", "2i", 0.2189, 0.9173, 0.4982], ["H", "2i", 0.292, 0.1157, 0.8542], ["H", "2i", 0.2573, 0.7262, 0.9934], ["H", "2i", 0.2846, 0.2884, 0.0208], ["H", "2i", 0.3396, 0.5328, 0.2157], ["H", "2i", 0.3548, 0.1469, 0.2786], ["O", "2i", 0.0739, 0.9913, 0.2105], ["O", "2i", 0.1766, 0.4425, 0.6937], ["O", "2i", 0.1881, 0.6807, 0.9447], ["O", "2i", 0.2592, 0.2139, 0.522], ["O", "2i", 0.3414, 0.2622, 0.2862], ["O", "2i", 0.4, 0.7732, 0.069], ["O", "2i", 0.4253, 0.957, 0.2201], ["N", "2i", 0.1279, 0.1566, 0.8934], ["N", "2i", 0.1216, 0.3253, 0.0563], ["S", "2i", 0.294, 0.8743, 0.2013]], "relaxed_in": "r²SCAN+rVV10", "before_relaxation": {"source": "a measured one from the Crystallography Open Database", "space_group": "P-1", "cell": {"a": 7.225, "b": 8.772, "c": 10.155, "alpha": 85.5, "beta": 71.09, "gamma": 68.66}, "sites": [["C", "2i", 0.0164, 0.264, 0.0032], ["C", "2i", 0.1985, 0.7046, 0.5861], ["C", "2i", 0.2156, 0.5436, 0.5674], ["C", "2i", 0.2328, 0.7996, 0.4738], ["C", "2i", 0.274, 0.4768, 0.4327], ["C", "2i", 0.2871, 0.7344, 0.3395], ["C", "2i", 0.2977, 0.3047, 0.4139], ["C", "2i", 0.3097, 0.5743, 0.3187], ["H", "2i", 0.043, 0.3875, 0.1326], ["H", "2i", 0.051, 0.1153, 0.8654], ["H", "2i", 0.1637, 0.7476, 0.6754], ["H", "2i", 0.197, 0.3658, 0.6507], ["H", "2i", 0.2199, 0.9072, 0.4868], ["H", "2i", 0.2463, 0.1303, 0.8589], ["H", "2i", 0.247, 0.722, 0.9779], ["H", "2i", 0.249, 0.2929, 0.0274], ["H", "2i", 0.3486, 0.5313, 0.2288], ["H", "2i", 0.371, 0.1596, 0.273], ["O", "2i", 0.1055, 0.9774, 0.2097], ["O", "2i", 0.1741, 0.4569, 0.6823], ["O", "2i", 0.1862, 0.6878, 0.9388], ["O", "2i", 0.2662, 0.2163, 0.5105], ["O", "2i", 0.3563, 0.2564, 0.2821], ["O", "2i", 0.4105, 0.7581, 0.0714], ["O", "2i", 0.4491, 0.9454, 0.2144], ["N", "2i", 0.1134, 0.1628, 0.8941], ["N", "2i", 0.115, 0.3251, 0.0599], ["S", "2i", 0.3137, 0.8632, 0.1989]]}}, "measured": ["Measured at 295 K: a = 7.225 Å, b = 8.772 Å, c = 10.155 Å, α = 85.50°, β = 71.09° and γ = 68.66° (Silambarasan et al., Acta Crystallographica E, 2013; COD 2238698). The relaxed volume is 5.3% smaller. In the measured cell, the relaxed fractional coordinates put every atom but H within 0.22 Å of its measured place, and every H within 0.31 Å. A measured place of H is often rough, above all where it was found with X-rays, which hardly see H and put it too near the atom that it is bonded to."], "notes_on_the_results": {"notes": ["DFT reaches this structure both by itself and after a learned potential has taken the relaxation's first steps. No distortion of lower symmetry was looked for, except any that an order of spins or orbitals brings, so the crystal may be unstable against one.", "Its volume ends 5% smaller than in the measured structure from which it began. The calculation leaves out thermal and zero-point expansion.", "The strongest bonds, judged by their lengths, form separate C₇H₅O₆S and CH₅ON₂ groups, and the shortest contact between those is H–O at 1.64 Å. Between atoms other than H it is O–O at 2.63 Å.", "No moments survive from a start with parallel spins.", "The band gap is direct, at the zone-boundary point k = (0, 0.5, −0.5). Here k is in the reciprocal axes of the conventional cell."]}, "run_times": {"relaxation_and_ground_state": ["The learned potential PET-MAD, first guess at the structure, which DFT may not use (56 atoms): 45 s on 4 vCPUs (Intel Xeon).", "r²SCAN+rVV10 single point, 2 runs (56 atoms, 18 k-points, spin-polarised): 16 to 17 s each on 16 vCPUs.", "r²SCAN+rVV10 relaxation, 4 runs (56 atoms): from 14 s (24 k-points, 2 steps) to 44 s (18 k-points, 18 steps) on 16 vCPUs, summing to 1.8 min.", "r²SCAN+rVV10 single point with band energies, 2 runs (56 atoms, 24 k-points): 12 s (bands at 52 k-points) and 26 s (bands at 94 k-points) on 16 vCPUs (AMD EPYC).", "Together these used 50 vCPU-minutes."]}}